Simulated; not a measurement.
{"material": "amorphous Nb₀.₉Hf₀.₁O₂.₁N₀.₂₃ on InAs", "family": "amorphous insulators on silicon, germanium and other cubic channels", "design": {"channel": "InAs", "host": "Nb", "guest": "Hf", "share": 0.1, "nitrogen": 0.1}, "what": "one cell of amorphous Nb₀.₉Hf₀.₁O₂.₁N₀.₂₃", "formula": "Hf3Nb27N7O63", "method": "Quenched from the melt with the learned potential PET-MAD, which also gave the vibrations, and relaxed with its cell in r²SCAN (our DFT code). The gap with vibrations is from one snapshot, so its difference from the gap at rest is noisy. A gap is at Γ. It passes over one filled level for every 20 anions, and up to as many empty ones that are spread over fewer than ten atoms. The number of empty levels that are passed over is 2 in r²SCAN, 2 in HSE06, and in dielectric-dependent PBE0 0 at rest and 2 in the snapshot. So those four gaps may not all end on the same level. With no empty level passed over in each, and the same filled ones, the gaps would be 2.82, 3.69, 4.14 and 3.67 eV. Our DFT code is version 0.2.0, and VASP is version 6.6.1, in our patched build r10. PET-MAD gives forces in two ways, as the gradient of its energy and by a quicker direct prediction, which needn't agree with it. This cell was quenched with the gradient, and the glasses in the method's own check against measurements with the direct forces. The optical permittivity is from r²SCAN in VASP.", "check_against_measurements": {"summary": "This method failed its check, against internal photoemission from one group on 12 channels and photoemission from seven groups on silicon. Between channels, a change in the insulator's conduction edge over the channel's valence edge was 0.68 eV off (root mean square), where 0.5 was allowed and predicting no change gives 0.70. A change of insulator was 0.69 eV off for electrons, against 0.64, and 0.87 for holes, against 0.92. Without silica, both were about twice as far off as predicting no change. Against internal photoemission, the conduction edges of insulators other than silica lay 0.5 eV too low on silicon, on average, and 0.5 eV too high on germanium. Barriers for holes were 0.7 eV too high on average, and Al₂O₃'s and HfO₂'s on silicon 0.9 to 2.3 eV too high. Nine of the alloy channels weren't compared, SiGe among them. The channel's gap, which the barrier for electrons subtracts, is unchecked, as are the density, the permittivity and the bonds.", "properties": {}}, "caveats": ["By our own rule, a cell is partly crystallised if its cations' strongest Bragg peak is over half a perfect crystal's. Glassy ones have 0.15 to 0.4 of it, and some lie between.", "The hybrid's gaps of these glasses can miss those of real films by about 2 eV either way. Silica's is 9.9 eV against a measured 8.9 (Afanas'ev and Stesmans, 2000)."], "quench_ps": 13.8, "partly_crystallised": false, "density_g_cm3": 4.489, "optical_permittivity_zz": 4.717, "gap_ev": {"r2scan": 3.088, "hse06": 3.97, "dielectric_dependent_pbe0": 4.136, "dielectric_dependent_pbe0_with_vibrations": null}, "cations": {"Hf": {"anions_around": 5.667, "median_bond_angstrom": 2.065}, "Nb": {"anions_around": 5.259, "median_bond_angstrom": 1.954}}, "largest_force_left_ev_angstrom": 0.031, "structure_from_learned_potential": {"lattice_angstrom": [[11.563, 0.0, 0.0], [0.0, 11.563, 0.0], [0.0, 0.0, 11.563]], "sites_fractional": [["Hf", 0.8865, 0.5645, 0.148], ["Nb", 0.4031, 0.486, 0.9745], ["Hf", 0.7199, 0.2692, 0.3731], ["Nb", 0.2013, 0.2065, 0.1301], ["Nb", 0.1534, 0.4616, 0.1364], ["O", 0.5234, 0.984, 0.9268], ["O", 0.5946, 0.2999, 0.239], ["Nb", 0.5495, 0.9158, 0.0731], ["O", 0.2908, 0.5321, 0.1978], ["O", 0.6735, 0.65, 0.4778], ["O", 0.606, 0.132, 0.401], ["O", 0.7743, 0.9442, 0.4028], ["O", 0.2371, 0.5007, 0.97], ["Nb", 0.2133, 0.2739, 0.6132], ["O", 0.7806, 0.5919, 0.8448], ["O", 0.3749, 0.2537, 0.6635], ["O", 0.0328, 0.5118, 0.2566], ["O", 0.4555, 0.7201, 0.5563], ["O", 0.7625, 0.1301, 0.2494], ["O", 0.1324, 0.9171, 0.0327], ["O", 0.8214, 0.5905, 0.3013], ["O", 0.4251, 0.6324, 0.0476], ["Nb", 0.801, 0.3065, 0.9799], ["N", 0.1624, 0.366, 0.4864], ["Nb", 0.1974, 0.7764, 0.704], ["O", 0.0273, 0.5198, 0.0417], ["Nb", 0.37, 0.683, 0.2016], ["Nb", 0.3973, 0.844, 0.4801], ["O", 0.3017, 0.1927, 0.4697], ["O", 0.1286, 0.1377, 0.6274], ["O", 0.4117, 0.4752, 0.8156], ["O", 0.277, 0.0971, 0.0208], ["O", 0.6416, 0.2382, 0.0156], ["O", 0.4248, 0.9943, 0.5741], ["N", 0.1474, 0.3207, 0.0328], ["Nb", 0.5238, 0.2293, 0.1242], ["Nb", 0.6698, 0.9823, 0.8316], ["O", 0.7373, 0.3126, 0.8131], ["O", 0.7207, 0.2587, 0.5498], ["O", 0.9498, 0.5022, 0.4761], ["Nb", 0.9209, 0.6719, 0.7736], ["O", 0.5395, 0.6674, 0.8019], ["O", 0.6754, 0.8587, 0.7498], ["O", 0.9443, 0.3555, 0.8928], ["O", 0.354, 0.2185, 0.2223], ["Nb", 0.0844, 0.4298, 0.8805], ["Nb", 0.0799, 0.8323, 0.164], ["Nb", 0.9076, 0.0988, 0.1765], ["O", 0.2485, 0.8514, 0.5703], ["O", 0.9536, 0.0739, 0.3505], ["Nb", 0.0253, 0.397, 0.3835], ["O", 0.1611, 0.3484, 0.7539], ["N", 0.1601, 0.3319, 0.2584], ["Nb", 0.3015, 0.3078, 0.3626], ["N", 0.2738, 0.6366, 0.6979], ["O", 0.8816, 0.7901, 0.909], ["O", 0.4255, 0.8367, 0.1295], ["O", 0.6733, 0.4292, 0.4009], ["O", 0.0784, 0.1135, 0.1729], ["Nb", 0.8084, 0.8257, 0.0446], ["Nb", 0.9854, 0.0842, 0.698], ["O", 0.6783, 0.8897, 0.1814], ["N", 0.8821, 0.1849, 0.0409], ["O", 0.4885, 0.6269, 0.2906], ["O", 0.421, 0.3393, 0.0432], ["O", 0.7499, 0.9716, 0.9787], ["Nb", 0.6422, 0.9985, 0.3236], ["O", 0.0662, 0.8816, 0.3173], ["Nb", 0.2108, 0.9984, 0.9095], ["O", 0.5866, 0.4959, 0.9702], ["O", 0.5379, 0.0626, 0.1653], ["O", 0.9194, 0.223, 0.6639], ["O", 0.5274, 0.9057, 0.3874], ["O", 0.6333, 0.7924, 0.9849], ["N", 0.5996, 0.1138, 0.7304], ["O", 0.9096, 0.7666, 0.4393], ["O", 0.1988, 0.7312, 0.1683], ["O", 0.9662, 0.9743, 0.5791], ["O", 0.413, 0.4154, 0.3876], ["Nb", 0.7436, 0.2073, 0.6968], ["Nb", 0.8303, 0.6299, 0.4599], ["Hf", 0.5478, 0.5336, 0.4296], ["O", 0.3299, 0.0608, 0.7981], ["O", 0.2515, 0.8536, 0.8386], ["O", 0.7618, 0.6594, 0.0666], ["O", 0.333, 0.7846, 0.3467], ["O", 0.899, 0.3018, 0.3535], ["N", 0.0346, 0.5655, 0.8056], ["O", 0.8598, 0.6388, 0.6319], ["Nb", 0.6498, 0.6313, 0.9234], ["Nb", 0.4365, 0.1048, 0.6871], ["O", 0.0752, 0.0533, 0.8369], ["Nb", 0.9394, 0.9347, 0.4225], ["O", 0.8077, 0.4191, 0.0932], ["Nb", 0.4334, 0.5969, 0.6982], ["O", 0.0351, 0.7874, 0.7154], ["O", 0.4923, 0.4965, 0.5905], ["O", 0.9103, 0.9416, 0.1366], ["O", 0.952, 0.7359, 0.1309], ["O", 0.8211, 0.0611, 0.7637]]}, "structure_after_r2scan": {"lattice_angstrom": [[11.149, 0.015, 0.151], [0.015, 11.981, -0.18], [0.151, -0.18, 11.498]], "sites_fractional": [["Hf", 0.8775, 0.5628, 0.1478], ["Nb", 0.4061, 0.4823, 0.9857], ["Hf", 0.7186, 0.2622, 0.3773], ["Nb", 0.2028, 0.2209, 0.1227], ["Nb", 0.1543, 0.4673, 0.1305], ["O", 0.5125, 0.9755, 0.928], ["O", 0.5973, 0.2903, 0.2382], ["Nb", 0.5496, 0.9196, 0.0725], ["O", 0.3115, 0.5262, 0.1672], ["O", 0.6692, 0.644, 0.4873], ["O", 0.596, 0.1316, 0.4049], ["O", 0.7706, 0.9527, 0.415], ["O", 0.2339, 0.5031, 0.9616], ["Nb", 0.2165, 0.275, 0.6158], ["O", 0.7687, 0.6066, 0.8405], ["O", 0.3791, 0.2571, 0.6697], ["O", 0.028, 0.5113, 0.2519], ["O", 0.4513, 0.7417, 0.5757], ["O", 0.7643, 0.1238, 0.253], ["O", 0.1545, 0.9137, 0.0406], ["O", 0.8054, 0.5878, 0.3019], ["O", 0.4512, 0.632, 0.0371], ["Nb", 0.7986, 0.3053, 0.9817], ["N", 0.1578, 0.3599, 0.4859], ["Nb", 0.2028, 0.7849, 0.7061], ["O", 0.024, 0.5268, 0.0378], ["Nb", 0.3815, 0.6833, 0.2002], ["Nb", 0.3912, 0.8431, 0.4848], ["O", 0.3145, 0.2026, 0.4731], ["O", 0.1408, 0.1383, 0.6398], ["O", 0.4107, 0.4767, 0.8195], ["O", 0.2842, 0.107, 0.0205], ["O", 0.6358, 0.2294, 0.0096], ["O", 0.4163, 0.9912, 0.5723], ["N", 0.1417, 0.3297, 0.0302], ["Nb", 0.5191, 0.2228, 0.1255], ["Nb", 0.6709, 0.981, 0.8335], ["O", 0.7329, 0.3061, 0.8145], ["O", 0.7189, 0.2505, 0.5542], ["O", 0.9457, 0.5106, 0.4687], ["Nb", 0.913, 0.6788, 0.7753], ["O", 0.5339, 0.6695, 0.8067], ["O", 0.6856, 0.8599, 0.7519], ["O", 0.9398, 0.3602, 0.8936], ["O", 0.3528, 0.2159, 0.224], ["Nb", 0.08, 0.4429, 0.8763], ["Nb", 0.0856, 0.8232, 0.1596], ["Nb", 0.9087, 0.0923, 0.1664], ["O", 0.2304, 0.8488, 0.5592], ["O", 0.9584, 0.062, 0.3434], ["Nb", 0.0256, 0.3995, 0.3812], ["O", 0.1617, 0.3594, 0.7491], ["N", 0.1644, 0.3448, 0.2545], ["Nb", 0.301, 0.3102, 0.3632], ["N", 0.2637, 0.6417, 0.7067], ["O", 0.8788, 0.7921, 0.9151], ["O", 0.4297, 0.8298, 0.135], ["O", 0.6724, 0.4175, 0.4054], ["O", 0.0775, 0.1296, 0.1668], ["Nb", 0.804, 0.8198, 0.0545], ["Nb", 0.9928, 0.076, 0.703], ["O", 0.6825, 0.8916, 0.1867], ["N", 0.8761, 0.1826, 0.0397], ["O", 0.5047, 0.6177, 0.2767], ["O", 0.417, 0.3374, 0.0477], ["O", 0.7346, 0.9675, 0.9884], ["Nb", 0.6385, 0.0002, 0.3282], ["O", 0.0783, 0.8806, 0.3091], ["Nb", 0.2225, 0.9988, 0.914], ["O", 0.5905, 0.4834, 0.9635], ["O", 0.5368, 0.061, 0.1673], ["O", 0.9244, 0.2088, 0.6647], ["O", 0.519, 0.9074, 0.382], ["O", 0.6304, 0.7904, 0.9909], ["N", 0.5991, 0.1046, 0.7298], ["O", 0.9053, 0.7727, 0.4172], ["O", 0.2012, 0.7153, 0.1628], ["O", 0.977, 0.9721, 0.5784], ["O", 0.4099, 0.4203, 0.3772], ["Nb", 0.745, 0.2011, 0.6995], ["Nb", 0.8318, 0.639, 0.4566], ["Hf", 0.5517, 0.5298, 0.4204], ["O", 0.3337, 0.0682, 0.798], ["O", 0.2728, 0.8636, 0.8336], ["O", 0.7533, 0.6561, 0.0692], ["O", 0.3392, 0.7611, 0.3477], ["O", 0.9024, 0.2989, 0.3579], ["N", 0.0213, 0.5657, 0.7995], ["O", 0.8684, 0.6641, 0.6248], ["Nb", 0.6329, 0.6296, 0.9335], ["Nb", 0.4356, 0.1077, 0.6787], ["O", 0.0808, 0.0439, 0.8439], ["Nb", 0.9419, 0.9342, 0.4202], ["O", 0.8037, 0.4156, 0.0981], ["Nb", 0.4247, 0.5928, 0.7088], ["O", 0.0402, 0.7933, 0.7385], ["O", 0.4754, 0.5124, 0.5787], ["O", 0.9202, 0.9383, 0.1234], ["O", 0.9444, 0.7349, 0.139], ["O", 0.8253, 0.0599, 0.7729]]}, "notes_on_the_results": {"why_null": "Values of dielectric_dependent_pbe0_with_vibrations that aren't known to be sound are left out."}, "run_times": ["r²SCAN and HSE06 on the channel's crystal in our DFT code (8 atoms): 52 s on 16 vCPUs (AMD EPYC).", "melt and quench of the insulator on the channel with PET-MAD, 10 runs (256 atoms): 662 to 1,524 s each on 16 vCPUs (AMD EPYC, Intel Xeon).", "r²SCAN relaxation of the stack in our DFT code, 10 runs (256 atoms): 535 to 1,210 s each on 16 vCPUs (AMD EPYC, Intel Xeon).", "melt, quench and vibrations of the glass with PET-MAD, on its energy's gradient, 6 runs (100 atoms): 3,061 to 3,128 s each on 4 vCPUs (AMD EPYC).", "r²SCAN relaxation of the glass in our DFT code, 5 runs (100 atoms): 207 to 1,436 s each on 16 vCPUs (AMD EPYC, Intel Xeon).", "levels of the glass in our DFT code, once with HSE06 and twice with dielectric-dependent PBE0, 5 runs (100 atoms): 250 to 544 s each on 16 vCPUs (AMD EPYC, Intel Xeon).", "r²SCAN relaxation of the glass in our DFT code, with no result: 332 s on 16 vCPUs (Intel Xeon)."]}